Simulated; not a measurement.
{"material": "amorphous Ge₃₁Sb₂₂Se₄₇", "nominal_atomic_percent": {"Ge": 31.0, "Sb": 22.0, "Se": 47.0}, "how_its_cells_were_made": "A learned potential (a NEP) cooled 6 melts of about 100 atoms (starting temperature 1200 K) at 0.7 K/ps, under 0.3 GPa, and another, PET-MAD, annealed them. VASP, in r²SCAN+rVV10 without spin, then relaxed each glass's atoms and volume at 0 K. The melts were cooled under a load, which was chosen to bring six trial glasses near their measured densities. So fast a quench leaves more disorder than a real glass has, and the composition may really crystallise or unmix.", "cell": "Number 5 of 6. One cell's values scatter about the glass's.", "atoms_in_the_cell": {"Ge": 31, "Sb": 22, "Se": 47}, "structure": {"method": "A learned potential's quench, last relaxed in r²SCAN+rVV10 by our DFT code.", "cubic_cell_side_angstrom": 14.2, "positions_angstrom": {"Ge": [[2.2, 0.58, 13.29], [9.03, 4.47, 13.02], [13.15, 4.06, 0.01], [0.94, 3.62, 6.63], [9.54, 8.11, 3.65], [10.34, 11.14, 1.36], [2.81, 11.11, 7.62], [6.04, 5.69, 2.43], [7.86, 13.76, 0.85], [2.14, 5.33, 8.44], [3.74, 12.31, 3.97], [7.98, 1.84, 1.69], [12.13, 4.18, 11.94], [1.16, 4.14, 10.41], [8.51, 8.49, 6.94], [10.08, 6.03, 0.4], [3.56, 6.54, 10.21], [1.42, 12.67, 3.01], [11.15, 7.0, 5.13], [4.71, 3.13, 10.95], [6.44, 1.75, 3.64], [0.78, 7.17, 2.59], [7.13, 3.31, 14.01], [7.95, 12.08, 7.51], [5.42, 13.45, 0.92], [4.23, 10.17, 10.57], [8.67, 4.31, 6.72], [13.83, 10.96, 2.99], [3.08, 11.37, 13.91], [5.0, 8.57, 5.19], [8.25, 6.89, 1.94]], "Sb": [[6.41, 1.77, 7.95], [3.92, 7.31, 2.94], [0.03, 13.6, 6.25], [7.92, 13.96, 9.36], [6.24, 8.04, 13.07], [12.61, 10.86, 12.67], [14.07, 6.86, 8.41], [0.35, 9.68, 8.92], [2.3, 7.24, 12.56], [5.1, 0.34, 5.74], [9.67, 10.94, 12.97], [1.65, 10.0, 11.57], [11.1, 6.47, 10.93], [4.29, 4.57, 6.83], [12.86, 13.62, 11.84], [1.5, 2.16, 1.3], [11.85, 10.27, 9.93], [10.45, 0.01, 3.93], [10.31, 0.33, 7.74], [11.75, 3.04, 5.65], [13.8, 7.61, 5.11], [1.38, 13.63, 11.04]], "Se": [[2.5, 13.5, 7.04], [6.09, 10.47, 12.11], [4.66, 11.33, 1.81], [4.52, 1.09, 2.1], [0.27, 0.42, 3.86], [10.81, 8.0, 7.26], [5.31, 4.72, 0.36], [7.72, 9.96, 8.6], [10.87, 3.94, 7.93], [12.25, 12.47, 1.77], [8.63, 12.44, 2.74], [3.04, 10.18, 5.11], [0.13, 6.27, 11.1], [10.01, 4.89, 4.63], [8.24, 9.65, 4.84], [6.24, 4.11, 4.22], [6.38, 12.3, 5.71], [4.64, 11.98, 9.12], [13.41, 2.77, 10.52], [11.17, 7.69, 13.24], [12.28, 12.82, 9.38], [13.77, 1.66, 7.42], [11.15, 9.12, 2.24], [0.51, 9.29, 1.49], [13.79, 4.44, 4.74], [7.35, 6.47, 7.12], [9.21, 13.51, 13.14], [4.34, 13.44, 12.97], [2.92, 2.86, 5.46], [7.61, 8.94, 0.87], [10.39, 2.62, 12.43], [4.61, 8.35, 9.07], [8.65, 5.75, 11.05], [5.58, 5.19, 10.24], [6.33, 1.91, 12.25], [4.07, 8.3, 0.21], [1.21, 12.88, 0.57], [11.86, 5.13, 1.72], [13.22, 10.2, 5.15], [2.71, 3.53, 12.17], [13.31, 1.7, 0.41], [10.18, 12.16, 6.6], [1.17, 4.66, 0.66], [4.13, 1.6, 9.27], [3.3, 6.71, 5.61], [8.86, 1.31, 5.58], [10.31, 1.9, 2.15]]}}, "density": {"method": "The volume that VASP's r²SCAN+rVV10 gave after the learned potential's quench.", "known_error": "It was about 4% under the measured density in 32 chalcogenide glasses and films.", "g_per_cm3": 5.01}, "thermal_conductivity": {"method": "Calculated by the harmonic theory of Allen and Feldman, in r²SCAN+rVV10 without spin, by our plane-wave PAW DFT code. That relaxed the cell's atoms again at its volume, to 0.003 eV/Å, and found its force constants by perturbation theory, at 300 eV and Γ. They were interpolated to 4×4×4 wavevectors, with the long-ranged forces of the Born charges. A mode's diffusivity sums its couplings to the others by the heat flux, and we gave that sum's delta function a Gaussian's standard deviation of 0.38 meV, which is four spacings of the lower half of the modes. The modes have Bose–Einstein statistics, and the structure is frozen at every temperature. Anharmonicity, the long free paths of sound waves, any electrons' heat and a film's interfaces are left out.", "known_error": "It usually reads low, and it failed its check on changes. For about 35 chalcogenide glasses and films at room temperature, it gave a median of about 0.75 of the measured value, and 0.6 to 1.15 for eight in ten. Most bulk selenides read about 0.7, as did Ge₂Sb₂Te₅, the best-measured film, while one laboratory's films and two Te-rich glasses mostly read high. It followed the changes among bulk Ge–Ga–Se glasses, but among like tellurides it did worse than assuming none. Other temperatures are unchecked, and many such glasses soften or crystallise below 600 K.", "at_300_k_w_per_m_k": 0.162, "along_x_y_and_z_at_300_k_w_per_m_k": [0.18, 0.165, 0.141], "by_temperature_w_per_m_k": {"100 K": 0.146, "150 K": 0.155, "200 K": 0.159, "250 K": 0.161, "300 K": 0.162, "400 K": 0.163, "500 K": 0.164, "600 K": 0.164}}, "dielectric_response": {"method": "Perturbation theory in r²SCAN+rVV10 by our DFT code, on one shifted k-point, with the ions' part from the harmonic modes at Γ. One soft mode can dominate that part in a cell.", "known_error": "These weren't checked against measurements, and defect levels in a quenched cell's gap can inflate them. In 99 chalcogenide cells the electronic constant was a median 6% above that of a method in VASP, and the static one 9%. In this cell, the program warned that the k-points may be too few for this response.", "electronic_dielectric_constant": 15.1, "static_dielectric_constant": 26.1, "mean_born_charges_e": {"Ge": 1.89, "Sb": 1.44, "Se": -1.92}}, "run_times": ["r²SCAN+rVV10 relaxation, perturbation theory with a field and Allen–Feldman sums in our DFT code (100 atoms): 894 s on 16 vCPUs (AMD EPYC)."]}